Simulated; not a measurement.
{"formula": "Na2LiZnCl5", "space_group": "Cmc2_1", "property": "electric field gradients and quadrupole couplings", "method": {"name": "r²SCAN", "program": "dft", "known_error": "In our tests on 74 crystals, 83 quadrupole couplings of various elements lay typically 10% from the measured ones, and within 25% four times in five, though small ones can be far off."}, "notes": ["The gradients are for atoms at rest. Vzz is the tensor's principal value of largest size. A coupling is the size of eQVzz/h, for the isotope's tabulated quadrupole moment Q (Stone, IAEA, INDC(NDS)-0833, 2021). A site's number counts its element's sites in the structure's order.", "The remaining notes are on the crystal's structure and ground state.", "The gap of a halide in r²SCAN is typically 25 to 35% too narrow, by our tests."], "caution": "Some of these results are doubtful; see the notes after them.", "values": {"sites": {"Na1": {"Vzz_1e21_V_per_m2": 0.53, "asymmetry": 0.01, "isotope": "23Na", "quadrupole_coupling_size_MHz": 1.34, "highest_NQR_line_MHz": 0.671}, "Na2": {"Vzz_1e21_V_per_m2": -0.171, "asymmetry": 0.06, "isotope": "23Na", "quadrupole_coupling_size_MHz": 0.429, "highest_NQR_line_MHz": 0.215}, "Li": {"Vzz_1e21_V_per_m2": 0.075, "asymmetry": 0.15, "isotope": "7Li", "quadrupole_coupling_size_MHz": 0.072, "highest_NQR_line_MHz": 0.036}, "Zn": {"Vzz_1e21_V_per_m2": -2.18, "asymmetry": 0.13, "isotope": "67Zn", "quadrupole_coupling_size_MHz": 6.42, "highest_NQR_line_MHz": 1.92}, "Cl1": {"Vzz_1e21_V_per_m2": 10.5, "asymmetry": 0.91, "Vzz_axis": "along a", "isotope": "35Cl", "quadrupole_coupling_size_MHz": 20.8, "highest_NQR_line_MHz": 11.8}, "Cl2": {"Vzz_1e21_V_per_m2": -2.53, "asymmetry": 0.25, "Vzz_axis": "at 77° to its shortest bond (to Li)", "isotope": "35Cl", "quadrupole_coupling_size_MHz": 5.0, "highest_NQR_line_MHz": 2.53}, "Cl3": {"Vzz_1e21_V_per_m2": 2.02, "asymmetry": 0.56, "Vzz_axis": "along c", "isotope": "35Cl", "quadrupole_coupling_size_MHz": 3.99, "highest_NQR_line_MHz": 2.1}, "Cl4": {"Vzz_1e21_V_per_m2": 8.39, "asymmetry": 0.09, "Vzz_axis": "towards a neighbouring Zn", "isotope": "35Cl", "quadrupole_coupling_size_MHz": 16.6, "highest_NQR_line_MHz": 8.3}, "Cl5": {"Vzz_1e21_V_per_m2": 9.6, "asymmetry": 0.19, "Vzz_axis": "towards a neighbouring Zn", "isotope": "35Cl", "quadrupole_coupling_size_MHz": 19.0, "highest_NQR_line_MHz": 9.54}}}, "structure": {"cell": {"a": 3.748, "b": 17.489, "c": 11.896}, "sites": [["Na", "4a", 0, 0.1371, 0], ["Na", "4a", 0, 0.1333, 0.3541], ["Li", "4a", 0, 0.219, 0.7169], ["Zn", "4a", 0, 0.4406, 0.1114], ["Cl", "4a", 0, 0.0409, 0.7176], ["Cl", "4a", 0, 0.2961, 0.347], ["Cl", "4a", 0, 0.3525, 0.6831], ["Cl", "4a", 0, 0.3173, 0.051], ["Cl", "4a", 0, 0.4942, 0.4515]], "relaxed_in": "r²SCAN", "starting_structure": "a calculated one from the Alexandria database"}, "ground_state": {"method": "r²SCAN", "program": "dft", "energy_above_hull_meV_per_atom": 51, "magnetic_order": "none"}, "notes_on_the_results": {"notes": ["By Löwdin's projections, Cl1's p orbital along the axis of Vzz holds 1.80 electrons, and the two across it 1.92 each on average; Cl4's p orbital along the axis of Vzz holds 1.83 electrons, and the two across it 1.94 each on average; Cl5's p orbital along the axis of Vzz holds 1.80 electrons, and the two across it 1.94 each on average. These counts move charge from anions to cations, so they compare only between sites with like neighbours, and to about 0.03 electron. In our tests an imbalance of under 0.2 electron followed the gradient poorly.", "Where the asymmetry is near 1, Vzz's sign and axis say little.", "The remaining notes are on the crystal's structure and ground state.", "The crystal's relaxation moved far from the starting structure."]}, "run_times": {"this_property": ["r²SCAN single point with electric field gradients (18 atoms, 120 k-points): 42 s on 4 vCPUs (Intel Xeon).", "r²SCAN single point (18 atoms, 120 k-points): 80 s on 4 vCPUs (Intel Xeon).", "Together these used 8.1 vCPU-minutes."]}}